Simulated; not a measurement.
{"formula": "BaBi2B4O10", "space_group": "P2_1/c", "property": "point defect", "of": {"defect": "K on Ba's site"}, "method": {"name": "HSE06 supercell at one k-point, with the atoms held where r²SCAN left them after a search in PBEsol, and corrected for its size", "program": "VASP 6.6.1, with our DFT code for the band gap and the permittivities, and pydefect 0.10.1 for the correction", "known_error": "Only two deep acceptors' levels were checked, which were 0.06 and 0.13 eV deeper than measured; it binds localised holes less deeply than our study in r²SCAN, by up to 2 eV in the widest gaps."}, "notes": ["Charges from +1 to −1 were calculated, in a supercell of 136 atoms whose images lie 12.0 Å apart. There, at one mean-value k-point, away from Γ, VASP relaxed ten defect structures with PBEsol, and then, with r²SCAN, the best at each charge that the defect held. A relaxation stops, often at its first step in the second functional, once it is predicted to gain under 4 meV more in the first or 8 meV in the second, and that gain is counted. One that runs out of steps may have up to 50 meV left. The size correction (after Kumagai and Oba) uses a static permittivity of 11.1 to 16.0 by axis.", "Only the nearest neighbours are listed, so longer bonds may be left out.", "In such a compound of Bi, HSE06's gap may be too wide as well as too narrow, and the levels' depths err with it.", "The remaining notes are on the crystal's structure and ground state.", "With spin–orbit coupling a gap in r²SCAN is usually too narrow, so it needn't be nearer the real one than the gap without."], "caution": "Some of these results are doubtful; see the notes after them.", "values": {"host_band_gap_eV": 4.7, "stable_charges": [0, -1], "further_charges_may_be_stable": true, "transition_levels": [{"charges": "0/-1", "above_valence_band_eV": null, "below_conduction_band_eV": null}]}, "structure": {"cell": {"a": 10.173, "b": 6.392, "c": 12.491, "beta": 102.99}, "sites": [["Ba", "4e", 0.1276, 0.0936, 0.3765], ["Bi", "4e", 0.273, 0.6493, 0.6283], ["Bi", "4e", 0.4834, 0.178, 0.6169], ["B", "4e", 0.0063, 0.1094, 0.1048], ["B", "4e", 0.1971, 0.1292, 0.659], ["B", "4e", 0.2166, 0.5842, 0.3276], ["B", "4e", 0.3879, 0.2049, 0.8297], ["O", "4e", 0.0556, 0.5818, 0.6374], ["O", "4e", 0.0889, 0.2353, 0.5766], ["O", "4e", 0.1264, 0.6641, 0.3996], ["O", "4e", 0.1323, 0.0083, 0.73], ["O", "4e", 0.2733, 0.5024, 0.0966], ["O", "4e", 0.2874, 0.7272, 0.7982], ["O", "4e", 0.2889, 0.2124, 0.2257], ["O", "4e", 0.313, 0.0653, 0.8885], ["O", "4e", 0.4385, 0.124, 0.4054], ["O", "4e", 0.4959, 0.0965, 0.7901]], "relaxed_in": "r²SCAN", "starting_structure": "a calculated one from the Materials Project"}, "ground_state": {"method": "r²SCAN", "program": "our DFT code", "energy_above_hull_meV_per_atom": 0, "magnetic_order": "none"}, "notes_on_the_results": {"notes": ["VASP then ran HSE06 on two of the defect's structures and on the perfect cell, with the atoms held. Those are the states that were stable in r²SCAN or might become so, and the hybrid hasn't tested any other charge. The valence-band top is the perfect cell's highest level, moved by r²SCAN's step from its k-point to the true top, and the gap of 4.7 eV is HSE06's by our DFT code. These values leave out spin–orbit coupling, which narrows the ground state's gap by 0.41 eV.", "As the Fermi level rises through the gap, the defect's charge goes from 0 to −1. (0/−1) isn't settled: at a charge of 0, the study in r²SCAN, with self-interaction taken out, traps its hole, and the hybrid binds it less than that study does, and by under 0.6 eV if at all, on a structure from that study. It isn't known whether the defect can turn positive.", "Counting from the valence-band top, the study from r²SCAN's energies, in the same gap, has (0/−1) at 0.80 eV. That study's energy at a charge of 0 isn't plain r²SCAN's, whose self-interaction tends to spread a carrier. The trapped hole's energy is taken from its orbital, as calculated in the same structure without that carrier.", "At a charge of −1, it has 12 O at 2.77 to 3.21 Å and 3 B at 3.14 to 3.36 Å, where Ba had 12 O at 2.76 to 3.19 Å and 3 B at 3.12 to 3.36 Å.", "With self-interaction taken out, the study in r²SCAN traps a hole 0.80 eV from the valence-band top, at a charge of 0. Methods can differ by half an eV or more on such a carrier, even on one structure.", "These further numbers aren't settled. A state at a charge of 0 isn't counted, since a carrier is bound less than in r²SCAN with its self-interaction taken out. If it is counted, then by HSE06's own states, at 0 and −1, (0/−1) lies 0.22 eV above the valence-band top.", "No starting structure put a second hole into the first one's distortion, so a state with two may lie lower than any here, which would deepen its level or add one.", "The remaining notes are on the crystal's structure and ground state.", "The ground state's band edges weren't searched for again with spin–orbit coupling, so its gap with that may be too wide.", "Without spin–orbit coupling, a wide gap in r²SCAN of an oxide of Bi is typically within about 10% of the measured edge of absorption."]}, "run_times": {"this_property": ["Our DFT code, r²SCAN single point (68 atoms, 18 k-points): 20 s on 16 vCPUs (AMD EPYC).", "Our DFT code, HSE06 single point with band energies (68 atoms, 12 k-points, bands at 2 k-points): 6.1 min on 32 vCPUs (AMD EPYC).", "Our DFT code, r²SCAN single point with band energies (68 atoms, 30 k-points, bands at 4 k-points): 18 s on 16 vCPUs (AMD EPYC).", "Our DFT code, r²SCAN DFPT Γ-point phonons, permittivity and Born charges with their ground state (68 atoms, 18 k-points, further k-points of its own for the field's response): 7.0 min on 16 vCPUs (AMD EPYC).", "pydefect, finite-size charge corrections, 21 runs: 2 to 9 s each on 4 vCPUs, summing to 97 s.", "Its runs, timed or not, include those on the perfect crystal, and the semilocal search for the defect's structures."]}}